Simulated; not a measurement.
{"formula": "BaO2", "space_group": "I4/mmm", "property": "the electronic and static permittivities, Born charges and optical vibrations at Γ", "method": {"name": "the dielectric response, starting from the crystal as relaxed in r²SCAN+D3", "program": "our DFT code", "run_in": "r²SCAN+D3", "as_run": ["Our DFT code calculated the response to a field and the vibrations at Γ by perturbation theory in r²SCAN+D3, for the relaxed crystal."], "by_quantity": ["birefringence: r²SCAN+D3, of the electrons alone, at long wavelengths; in size", "refractive index: r²SCAN+D3, of the electrons alone, at long wavelengths"], "in_general": "Perturbation theory gives the electronic permittivity and, except in most magnets, the Born charges. Where it can't take the ground state's functional, another stands in. Harmonic vibrations give the ions' part. Against measurements, r²SCAN's electronic permittivity was typically 5% off (HSE06's 2%), at worst 31% high or 66% low, and the top frequency 3%. Across 120 crystals, r²SCAN's static permittivity was typically 4% off below 20, and 21% above. Our DFT code gives the electrons' response and force constants. A repeat uses VASP. Our own scripts take slopes where runs give only forces or Berry phases, impose symmetry and sum rules, find the modes, and apply Gonze and Lee's formulas."}, "notes": ["Our DFT code calculated the response to a field and the vibrations at Γ by perturbation theory in r²SCAN+D3, for the relaxed crystal."], "values": {"electronic_permittivity": 3.37, "static_permittivity": 13.4, "refractive_index": 1.836, "birefringence": 0.073, "lowest_optical_vibration_at_Γ_in_cm⁻¹": 174, "highest_vibration_at_Γ_without_the_longitudinal_shift_in_cm⁻¹": 912, "highest_vibration_at_Γ_with_the_longitudinal_shift_in_cm⁻¹": 912}, "structure": {"cell": {"a": 3.797, "c": 6.828}, "sites": [["Ba", "2a", 0, 0, 0], ["O", "4e", 0, 0, 0.3917]], "relaxed_in": "r²SCAN+D3", "starting_structure": "a measured one from the Crystallography Open Database"}, "notes_on_the_results": {"notes": ["Electronic permittivity ε∞, with the ions held: 3.28 in the plane of a and b and 3.55 along c, with a mean of 3.37. Well below the gap and above the vibrations, the mean gives a refractive index of 1.836, and the birefringence is 0.073, with the higher index for a field along c.", "Born charges in e, as means over directions: Ba +2.86, O −1.43.", "Static permittivity, with the ions free and the cell held: 13.9 in the plane of a and b and 12.4 along c, with a mean of 13.4. Of the 10.1 that the ions add to the mean, 7.10 comes from the vibration at 174 cm⁻¹ (kinetic energy 81% O and 19% Ba) and 2.96 from that at 183 cm⁻¹ (81% O and 19% Ba). The polar vibrations' mean frequency, weighted by what each adds and taken over inverse squares, is 177 cm⁻¹.", "Optical vibrations at Γ, without the longitudinal shift, in cm⁻¹: 174* (×2), 183*, 196 (×2), 912. Those marked * are infrared-active. The lowest one's kinetic energy is 81% O and 19% Ba, and the highest one's 100% O. With the field that a long polar wave brings, the polar vibrations reach 360 cm⁻¹ at most, so the highest frequency is still the 912 of one that isn't polar."]}, "run_times": {"this_calculation": ["Our DFT code, r²SCAN+D3 DFPT Γ-point phonons, permittivity and Born charges with their ground state (3 atoms, 7×7×7 k-mesh): 40 s on 4 vCPUs (Intel Xeon)."]}}